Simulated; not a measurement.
{"formula": "CsRb2Ca2Cl7", "space_group": "I4/mmm", "property": "electric field gradients and quadrupole couplings", "method": {"name": "r²SCAN+rVV10", "program": "dft", "known_error": "In our tests on 74 crystals, 83 quadrupole couplings of various elements lay typically 10% from the measured ones, and within 25% four times in five, though small ones can be far off."}, "notes": ["The gradients are for atoms at rest. Vzz is the tensor's principal value of largest size. A coupling is the size of eQVzz/h, for the isotope's tabulated quadrupole moment Q (Stone, IAEA, INDC(NDS)-0833, 2021). A site's number counts its element's sites in the structure's order.", "The remaining notes are on the crystal's structure and ground state.", "The gap of a halide in r²SCAN+rVV10 is typically 25 to 35% too narrow, by our tests."], "values": {"sites": {"Cs": {"Vzz_1e21_V_per_m2": 1.18, "asymmetry": 0.0, "isotope": "133Cs", "quadrupole_coupling_size_MHz": 0.098, "highest_NQR_line_MHz": 0.021}, "Rb": {"Vzz_1e21_V_per_m2": -2.52, "asymmetry": 0.0, "isotope": "87Rb", "quadrupole_coupling_size_MHz": 8.13, "highest_NQR_line_MHz": 4.07}, "Ca": {"Vzz_1e21_V_per_m2": -0.36, "asymmetry": 0.0, "isotope": "43Ca", "quadrupole_coupling_size_MHz": 0.352, "highest_NQR_line_MHz": 0.075}, "Cl1": {"Vzz_1e21_V_per_m2": 3.25, "asymmetry": 0.0, "Vzz_axis": "along c (towards a neighbouring Ca)", "isotope": "35Cl", "quadrupole_coupling_size_MHz": 6.42, "highest_NQR_line_MHz": 3.21}, "Cl2": {"Vzz_1e21_V_per_m2": 0.98, "asymmetry": 0.0, "Vzz_axis": "along c (towards a neighbouring Ca)", "isotope": "35Cl", "quadrupole_coupling_size_MHz": 1.94, "highest_NQR_line_MHz": 0.969}, "Cl3": {"Vzz_1e21_V_per_m2": 2.62, "asymmetry": 0.39, "Vzz_axis": "at right angles to c (towards a neighbouring Ca)", "isotope": "35Cl", "quadrupole_coupling_size_MHz": 5.17, "highest_NQR_line_MHz": 2.65}}}, "structure": {"cell": {"a": 5.328, "c": 26.97}, "sites": [["Cs", "2a", 0, 0, 0], ["Rb", "4e", 0, 0, 0.1823], ["Ca", "4e", 0, 0, 0.3991], ["Cl", "2b", 0, 0, 0.5], ["Cl", "4e", 0, 0, 0.3004], ["Cl", "8g", 0, 0.5, 0.0981]], "relaxed_in": "r²SCAN+rVV10", "starting_structure": "a calculated one from the Alexandria database"}, "ground_state": {"method": "r²SCAN+rVV10", "program": "dft", "energy_above_hull_meV_per_atom": 13, "magnetic_order": "none"}, "notes_on_the_results": {"notes": ["By Löwdin's projections, Cl1's p orbital along the axis of Vzz holds 1.81 electrons, and the two across it 1.86 each on average; Cl2's p orbital along the axis of Vzz holds 1.87 electrons, and the two across it 1.92 each on average; Cl3's p orbital along the axis of Vzz holds 1.81 electrons, and the two across it 1.88 each on average. These counts move charge from anions to cations, so they compare only between sites with like neighbours, and to about 0.03 electron. In our tests an imbalance of under 0.2 electron followed the gradient poorly."]}, "run_times": {"this_property": ["r²SCAN+rVV10 single point with electric field gradients (12 atoms, 100 k-points): 31 s on 4 vCPUs (Intel Xeon).", "r²SCAN+rVV10 single point (12 atoms, 100 k-points): 35 s on 4 vCPUs (Intel Xeon).", "Together these used 4.4 vCPU-minutes."]}}